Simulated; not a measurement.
{"title": "Selective deposition: MoCl₅ [molybdenum pentachloride] on a layer of the inhibitor SiMe₂(C₂H₄CF₃)(NMe₂) [(dimethylamino)dimethyl(3,3,3-trifluoropropyl)silane] on amorphous Al₂O₃ with 7.2 OH per nm²", "layer": {"each_molecule_binds_by": "SiMe₂(C₂H₄CF₃)(NMe₂) + H* → SiC₅H₁₀F₃* + C₂H₇N", "note": "The layer is taken as given here, whether or not it would form and last at a process's temperature."}, "notation": "A star marks what is bound to the surface, and an inhibitor's group is written as its formula in square brackets.", "series": [{"series": "Selective deposition: MoCl₅ [molybdenum pentachloride] on a layer of SiMe₂(C₂H₄CF₃)(NMe₂) [(dimethylamino)dimethyl(3,3,3-trifluoropropyl)silane] on each surface", "what_changes": "the surface"}, {"series": "Selective deposition: each precursor on a layer of SiMe₂(C₂H₄CF₃)(NMe₂) [(dimethylamino)dimethyl(3,3,3-trifluoropropyl)silane] on amorphous Al₂O₃ with 7.2 OH per nm²", "what_changes": "the precursor"}, {"series": "Selective deposition: MoCl₅ [molybdenum pentachloride] on a layer of each inhibitor on amorphous Al₂O₃ with 7.2 OH per nm²", "what_changes": "the inhibitor"}], "method": {"slab": "The slab was cut from a glass that the learned potential PET-MAD-S 1.6 quenched from the melt, and that r²SCAN+rVV10 relaxed to zero stress. Its lower part is held, and carries three split water molecules. That potential placed the water, and annealed the slab, and r²SCAN+rVV10 then chose among several forms. Learned potentials proposed the layer's packing. For this record DFT relaxed all but the 52 held atoms of the slab's 147 (Al₃₆Si₂C₁₀H₃₂O₆₁F₆), in a periodic cell of 10.36 by 10.70 Å at 90° (1.11 nm²) that is 30 Å high. Those atoms and that height are the full layer's.", "dft": "Plane-wave PAW DFT, with a cutoff of 570 eV (around which the plane waves fade out), the Γ point alone, Gaussian smearing of 0.01 eV and a dipole correction. Each gas is one molecule in a box, at the same cutoff. Structures were converged on r²SCAN+rVV10's own forces, to 0.05 eV/Å, or at worst 0.1, unless a doubt says otherwise, by our optimiser, in which a learned potential only chooses the next point. Each energy is then a single point with a search for lower electronic states, magnetic ones included. The values in HSE06-D3(BJ), optB88-vdW and rev-vdW-DF2 are such single points on r²SCAN+rVV10's structures, and not those methods' own minima or saddles.", "search": "The structures were proposed by the potential PET-MAD (PET-MAD-S 1.6, learned from r²SCAN without spin), with D3(BJ) added. For binding, the whole precursor was dropped on the layer from up to 32 starts, and the lowest were briefly annealed with the layer. A reaction's own start counts as bound too, unless the potential's way in to it has a hump that would hinder it. A lower start behind such a hump is noted, or listed as a reaction if it binds by over 1.8 eV. Each search's energies count from the lowest, in DFT, of a few forms of the layer alone, among them any lower one that it had itself made. These reactions were searched, unless a note says otherwise: up to three sorts with the face itself, at the roomiest places that the layer leaves, and the likeliest of a few sorts of attack on the inhibitor. For each, the precursor was lowered into the layer from up to 32 starts, held with its bonds half made, and annealed. The lowest structures were climbed to saddles, or scanned along those bonds. Where the top was low, the precursor was also drawn back out by stages, to look for a higher point on its way in. DFT then converged the best path's top and its products, but didn't follow the path between them. A saddle has a negative curvature in DFT along the reacting bonds, and may have soft unstable motions besides. Where none was reached, the top is a structure that springs held, without the springs' energy, which can lie above or below the true saddle. Where the way in has a top too, the values are for the one whose free energy at 500 K is estimated to be higher, and each rate takes whichever is higher by its own method and temperature. Where DFT's top came out low enough for the way in to matter, that way was searched again, and its hump is given if DFT has it over 0.1 eV above the top. A second learned potential also annealed some of the best structures, and its structure is used where DFT found that clearly lower. A lower pose or path, or another reaction altogether, may exist.", "warnings": "The optimiser's points go through the program's interface for dynamics, which can warn of a trajectory's energy whenever the search jumps to an unrelated structure. A real change of electronic state at a given structure shows against its single point, and is then listed as a doubt.", "states": "All of these are r²SCAN+rVV10's, unless a key names another method. An atom's number is its place in the cell, and a bonded neighbour is any atom within about 1.3 times the sum of the covalent radii, which at a saddle can be a mere contact. Energies count from the surface before the step, with any arriving gas far away. Atoms' moments are Hirshfeld's. A slab's gap and edges are those of the whole thin slab at its k-points, surface states and underside included, so they aren't the material's own. The dipole is the whole cell's, and is positive where its positive end is on top. The room above a site is the mean distance to the inhibitors' nearest heavy atom from points 1.5, 3 and 4.5 Å above it, each counted up to 6 Å. Positions are those of the precursor and the atoms that hold it, with the vacuum along +z.", "rates": "Rates are by transition-state theory, from each named method's energies on r²SCAN+rVV10's structures, with a value for each temperature. The spread is the range of the methods' logarithms. rev-vdW-DF2 and optB88-vdW are close kin, so their agreement shows little. Gases are ideal, with their translation, rigid rotation, symmetry number and spin. Calculated vibrations are r²SCAN+rVV10's harmonic ones, of the whole molecule and of the surface's light atoms that it engages. A small imaginary one counts as real, and any under 50 cm⁻¹ is raised to that. Vibrations from the clean face are r²SCAN+rVV10's harmonic ones for the same sort of state without the inhibitor, so they leave out any entropy that crowding takes. Estimated vibrations come from a rule of ours, which turns a gas's rigid motions into soft vibrations and is fitted to calculated ones, so their prefactors are only typical ones. On 919 calculated states, most of them outside that fit, it misses the free energy's thermal part by 12% on average (about 13-fold in a rate at 280 °C), and by far more with bulky ligands, so it's shifted to match a like calculated state where there is one. Every site is taken to cover 0.2 nm², to match the calculated one, to ignore its neighbours and to trap each molecule that strikes it while it's empty. Desorption follows from that by detailed balance. “At once” marks a constant over kT/h, about 10¹³ s⁻¹, where this theory fails and no spread is given. A reaction's rate is how fast an unreacted site is converted for good, if that were its only reaction. A product can fall back until its by-product leaves, or until a further step uses it up, which is assumed to take a second. Only the time that a site spends unreacted is counted, so a rate can exceed that step's. The rate includes the wait for a molecule, so it can't exceed the collisions, and methods that all reach that limit may still differ on the barrier. Tunnelling, other conformers and a weakly bound molecule's free gliding are left out, so the spread isn't the whole error. These are single steps on an ideal face, and not rates of growth."}, "known_errors": ["This method's transition states missed our check against measurements: r²SCAN+rVV10 put 18 of 19, mostly of small molecules on silicon and metals, lower against the gas than experiments do, and was off by 0.38 eV on average (76% of their mean size, or 3.7 decades in a rate at 250 °C), and rev-vdW-DF2 by 0.30 eV (59%). A second check judged r²SCAN+rVV10's mean errors by pass marks that we fixed beforehand. Its measurements are mostly of small molecules, and its desorptions mostly of weakly bound ones, near 200 K. The 55 free-energy barriers to desorption from metals were 22% off, mostly too high, which passes, but is no better than guessing one value for all (rev-vdW-DF2 was 30% off, mostly too low, and misses). Without Au and Ag r²SCAN+rVV10's error is 32%, which would miss. The 31 on bare oxides and graphite were 18% off, which passes (rev-vdW-DF2 was 29% off, and misses). The 20 prefactors of desorption were 1.5 decades off, mostly too high, which only just passes, but is no better than guessing one value for all. The 16 free-energy barriers to a first reaction on metals were 26% off, mostly too low, which misses (rev-vdW-DF2 was 26% off, mostly too low, and misses). The 14 free-energy barriers to a layer's decomposition on metals were 51% off, mostly too high, which misses, and is no better than guessing one value for all (rev-vdW-DF2 was 50% off, and misses). The worst was four times too high, in a perfect layer that left its fragments no free site, and 3 more layers gave no value. The 10 chances that a precursor reacts at a collision were 4.2 decades off, too high in 8, which misses, and is no better than guessing one value for all (rev-vdW-DF2 was 4.0 decades off, too high in 8, and misses). About half of those references are our estimates from the dose that saturates a face, whereas the calculation is for its best site. The 12 chances that H₂ or CH₄ reacts at a collision with a metal were 1.6 decades off, too high in 12, which passes (rev-vdW-DF2 was 1.0 decades off, too high in 10, and passes). The 43 full layers' densities were 27% off, which misses. On metals the outcome was right for 42 of 43 molecules that react on heating, and 18 of 27 that leave whole, which misses. Another 5 of its slowest cases hadn't ended. No rate was checked for a precursor of Mo, Ru or Hf, on a native oxide, or for any precursor on a layer.", "The layer is one packing in a small periodic cell, on an ideal slab, and a missing molecule repeats in every cell. A real layer has a range of gaps, and boundaries and dirt, and can spread aside to make room. A co-reactant can also change it, as by hydrolysing a silane's remaining ligands. So these numbers don't say whether a real film grows. No barrier in a layer has been checked against a measurement.", "Forty cases on layers were searched again, from another seed and with twice the effort. In r²SCAN+rVV10, 76 bound states moved by 0.06 eV on average (5% of the binding), and three were lower by 0.2 to 0.9 eV. 126 reactions' tops moved by 0.15 eV (13% of their mean distance from the gas's level): 12 were lower by 0.2 to 1.3 eV, and 14 higher by 0.2 to 1.0. So the fastest rate at 250 °C moved over a hundredfold on 17 of 75 faces. Both searches share their potentials and their rules for sites, and can miss the same path.", "Outside the rates, energies are electronic ones, extrapolated to no smearing, with no zero-point, thermal or entropy terms and no spin–orbit coupling. They hold for this slab and coverage, and the slab's size wasn't varied for this case.", "These are calculated steps on ideal slabs, and no forecast of whether or where a film grows, even where the methods agree. A rule that we built on such steps called 22 of 50 published cases of selective deposition rightly (44%), where always saying “no selectivity” gets 25.", "The Al₂O₃ slab isn't in its lowest form. The values here count from the slab as it was prepared, unless they say otherwise."], "doubts": ["This is one patch of 1.1 nm² of one glass, whose sites differ from each other and from other patches'."], "on_the_full_layer": {"the_layer_alone": {"room_above_the_roomiest_site_Å": 3.1, "gap_eV": {"r²SCAN+rVV10": 4.56, "HSE06-D3(BJ)": 5.48}, "band_edges_from_the_vacuum_eV": {"r²SCAN+rVV10": {"highest_filled": -6.48, "lowest_empty": -1.91}, "HSE06-D3(BJ)": {"highest_filled": -7.17, "lowest_empty": -1.68}}, "dipole_e_Å": -0.11}, "binding": {"value": {"quantity": "adsorption energy of the whole precursor, which is negative where it binds", "eV": {"r²SCAN+rVV10": -0.85, "HSE06-D3(BJ)": -0.89, "optB88-vdW": -0.87, "rev-vdW-DF2": -0.54}, "agreement": "The slab's 4 methods with dispersion agree on the sign, and span 0.35 eV, or 41% of r²SCAN+rVV10's value."}, "held_by": "bonding of its Mo to the face's O and hydrogen bonding of its Cl to the face's H", "shortest_distances_Å": {"its Cl to the face's H": 2.25, "its Mo to the face's O": 2.16}, "height_of_its_Mo_above_the_undisturbed_layer's_highest_heavy_atom_Å": -1.7, "bader_charge_of_the_bound_molecule_e": -0.16}, "reactions": [{"sort": "scission of its Mo–Cl bond", "equation": "MoCl₅ → MoCl₄* + Cl*", "outcome": "DFT converged a saddle. On the way in between the inhibitors, the potential found no hump that lay above both its own top of the reaction and a level 1.1 eV under the gas.", "doubts": ["Some of these results are doubtful; see the notes after them."], "values": [{"quantity": "energy of the saddle, from the layer and the gas apart", "eV": {"r²SCAN+rVV10": -0.02, "HSE06-D3(BJ)": 0.03, "optB88-vdW": 0.01, "rev-vdW-DF2": 0.33}, "agreement": "The slab's 4 methods with dispersion lie on both sides of zero, and span 0.35 eV."}, {"quantity": "barrier, from the bound precursor to the saddle", "eV": {"r²SCAN+rVV10": 0.83, "HSE06-D3(BJ)": 0.91, "optB88-vdW": 0.88, "rev-vdW-DF2": 0.87}, "agreement": "The slab's 4 methods with dispersion span 0.08 eV, or 10% of r²SCAN+rVV10's value."}, {"quantity": "that top less the same reaction's on the clean face, each from its own reactants apart, in its own cell and at its own best site, which needn't be the same one", "eV": {"r²SCAN+rVV10": 1.15, "HSE06-D3(BJ)": 1.29, "optB88-vdW": 1.11, "rev-vdW-DF2": 1.25}, "agreement": "The slab's 4 methods with dispersion agree on the sign, and span 0.18 eV, or 16% of r²SCAN+rVV10's value."}, {"quantity": "reaction energy with all the products on the surface, from the layer and the gas apart", "eV": {"r²SCAN+rVV10": -1.62, "HSE06-D3(BJ)": -1.76, "optB88-vdW": -1.56, "rev-vdW-DF2": -1.28}, "agreement": "The slab's 4 methods with dispersion agree on the sign, and span 0.48 eV, or 30% of r²SCAN+rVV10's value."}], "states": [{"state": "the reaction's top", "energy_eV": -0.02, "lengths_Å": {"Mo148–O103": 1.94, "Cl150–Al84": 2.38, "Mo148–Cl150": 2.51, "O103–Al84": 2.06}, "height_of_its_Mo_above_the_undisturbed_layer's_highest_heavy_atom_Å": -1.2, "bonded_neighbours_Å": {"Al84": "O77 1.78, O100 1.79, O87 1.83, O103 2.06, Cl150 2.38", "O103": "H104 1.07, Mo148 1.94, Al84 2.06", "Mo148": "O103 1.94, Cl151 2.26, Cl153 2.28, Cl152 2.31, Cl149 2.34, Cl150 2.51", "Cl150": "Al84 2.38, Mo148 2.51"}, "bader_charges_e": {"Al84": 2.57, "O103": -1.25, "Mo148": 2.19, "Cl150": -0.68}, "moments_muB": {"cell": 1.0, "Mo148": 0.81}, "gap_eV": {"r²SCAN+rVV10": 0.62, "HSE06-D3(BJ)": 1.77}, "dipole_e_Å": -0.59}, {"state": "the products on the surface", "energy_eV": -1.62, "lengths_Å": {"Mo148–O103": 1.69, "Cl150–Al84": 2.13, "Mo148–Cl150": 4.0, "O103–Al84": 3.87}, "height_of_its_Mo_above_the_undisturbed_layer's_highest_heavy_atom_Å": 0.2, "other_changes_among_the_surface's_own_bonds": "H104–O106 formed, and O103–H104 parted", "bonded_neighbours_Å": {"Al84": "O77 1.75, O87 1.79, O100 1.81, Cl150 2.13", "O103": "Mo148 1.69", "Mo148": "O103 1.69, Cl151 2.31, Cl152 2.32, Cl153 2.33, Cl149 2.37", "Cl150": "Al84 2.13"}, "bader_charges_e": {"Al84": 2.56, "O103": -0.9, "Mo148": 2.21, "Cl150": -0.81}, "moments_muB": {"cell": 1.0, "Mo148": 0.8}, "gap_eV": {"r²SCAN+rVV10": 1.76, "HSE06-D3(BJ)": 2.96}, "dipole_e_Å": -1.49}], "positions_Å": {"the reaction's top": "O77 9.29 11.46 15.08; Al84 7.89 10.74 15.92; O87 6.68 10.03 14.74; O100 7.33 12.42 16.13; O103 8.89 10.76 17.72; H104 9.34 11.73 17.74; Mo148 8.01 10.15 19.34; Cl149 7.13 12.31 19.53; Cl150 6.77 9.21 17.37; Cl151 9.62 10.68 20.83; Cl152 6.14 9.60 20.58; Cl153 8.62 7.97 19.68"}, "notes_on_the_results": {"doubts": ["Its saddle wasn't followed down to the reactants and the products.", "Its product has a MoOCl₄ with no bond to the face or the layer. Whether that would stay wasn't calculated.", "The search drew one of the face's own O atoms 2.4 Å up in the products, and the energies include that. No barrier to that was calculated.", "Bonds that the equation doesn't show have changed in the reaction's top (Al89–F122 parted), and its energy includes that."]}}, {"sort": "exchange of its Cl with the face's O–H", "equation": "O–H* + MoCl₅ → O–MoCl₄* + HCl", "outcome": "DFT converged a saddle. On the way in between the inhibitors, the potential found no hump that lay above both its own top of the reaction and a level 1.1 eV under the gas.", "doubts": ["Some of these results are doubtful; see the notes after them."], "values": [{"quantity": "energy of the saddle, from the layer and the gas apart", "eV": {"r²SCAN+rVV10": 0.32, "HSE06-D3(BJ)": 0.27, "optB88-vdW": 0.32, "rev-vdW-DF2": 0.63}, "agreement": "The slab's 4 methods with dispersion agree on the sign, and span 0.36 eV, or 112% of r²SCAN+rVV10's value."}, {"quantity": "barrier, from the bound precursor to the saddle", "eV": {"r²SCAN+rVV10": 1.18, "HSE06-D3(BJ)": 1.16, "optB88-vdW": 1.19, "rev-vdW-DF2": 1.17}, "agreement": "The slab's 4 methods with dispersion span 0.03 eV, or 3% of r²SCAN+rVV10's value."}, {"quantity": "that top less the same reaction's on the clean face, each from its own reactants apart, in its own cell and at its own best site, which needn't be the same one", "eV": {"r²SCAN+rVV10": 1.64, "HSE06-D3(BJ)": 1.72, "optB88-vdW": 1.55, "rev-vdW-DF2": 1.64}, "agreement": "The slab's 4 methods with dispersion agree on the sign, and span 0.17 eV, or 10% of r²SCAN+rVV10's value."}, {"quantity": "reaction energy with all the products on the surface, from the layer and the gas apart", "eV": {"r²SCAN+rVV10": -0.74, "HSE06-D3(BJ)": -0.93, "optB88-vdW": -0.75, "rev-vdW-DF2": -0.4}, "agreement": "The slab's 4 methods with dispersion agree on the sign, and span 0.53 eV, or 72% of r²SCAN+rVV10's value."}, {"quantity": "reaction energy with its last product in the gas, from the layer and the gas apart", "eV": {"r²SCAN+rVV10": -0.33, "HSE06-D3(BJ)": -0.53, "optB88-vdW": -0.3, "rev-vdW-DF2": -0.07}, "agreement": "The slab's 4 methods with dispersion agree on the sign, and span 0.46 eV, or 139% of r²SCAN+rVV10's value."}], "states": [{"state": "the reaction's top", "energy_eV": 0.32, "lengths_Å": {"H104–Cl149": 1.52, "Mo148–O103": 1.93, "O103–H104": 1.25, "Mo148–Cl149": 2.68}, "height_of_its_Mo_above_the_undisturbed_layer's_highest_heavy_atom_Å": -1.7, "bonded_neighbours_Å": {"O103": "H104 1.25, Al84 1.83, Mo148 1.93", "H104": "O103 1.25, Cl149 1.52", "Mo148": "O103 1.93, Cl153 2.25, Cl152 2.26, Cl151 2.31, Cl150 2.36, Cl149 2.68", "Cl149": "H104 1.52, Mo148 2.68"}, "bader_charges_e": {"O103": -1.26, "H104": 0.51, "Mo148": 2.21, "Cl149": -0.51}, "moments_muB": {"cell": 1.0, "Mo148": 0.79}, "gap_eV": {"r²SCAN+rVV10": 0.62, "HSE06-D3(BJ)": 1.67}, "dipole_e_Å": -0.59}, {"state": "the products on the surface", "energy_eV": -0.74, "lengths_Å": {"H104–Cl149": 1.29, "Mo148–O103": 1.76, "O103–H104": 3.81, "Mo148–Cl149": 5.08}, "height_of_its_Mo_above_the_undisturbed_layer's_highest_heavy_atom_Å": -1.8, "bonded_neighbours_Å": {"O103": "Mo148 1.76, Al84 1.81", "H104": "Cl149 1.29", "Mo148": "O103 1.76, Cl153 2.23, Cl152 2.27, Cl151 2.34, Cl150 2.38", "Cl149": "H104 1.29"}, "bader_charges_e": {"O103": -1.13, "H104": 0.34, "Mo148": 2.23, "Cl149": -0.33}, "moments_muB": {"cell": 1.0, "Mo148": 0.78}, "gap_eV": {"r²SCAN+rVV10": 1.12, "HSE06-D3(BJ)": 2.28}, "dipole_e_Å": -0.71}, {"state": "the surface without what leaves", "energy_eV": -0.33, "lengths_Å": {"Mo148–O103": 1.76}, "height_of_its_Mo_above_the_undisturbed_layer's_highest_heavy_atom_Å": -1.8, "bonded_neighbours_Å": {"O103": "Mo148 1.76, Al84 1.80", "Mo148": "O103 1.76, Cl153 2.22, Cl152 2.27, Cl151 2.35, Cl150 2.38"}, "bader_charges_e": {"O103": -1.14, "Mo148": 2.23}, "moments_muB": {"cell": 1.0, "Mo148": 0.78}, "gap_eV": {"r²SCAN+rVV10": 1.09, "HSE06-D3(BJ)": 2.27}, "dipole_e_Å": -0.73}], "notes_on_the_results": {"doubts": ["Its saddle wasn't followed down to the reactants and the products."]}}, {"sort": "an attack across the Si–O bond that anchors the inhibitor", "equation": "O–[C₅H₁₀F₃Si]* + MoCl₅ → O–MoCl₄* + [C₅H₁₀F₃Si]Cl"}], "rates": {"celsius": [250, 400, 550], "gas_pressure_Pa": 10, "log10_collisions_with_a_site_per_second": [4.1, 4.1, 4.0], "the_whole_molecule": {"vibrations": "estimated", "entropy_of_adsorption_J_per_mol_K_at_400_C_and_1_bar": -224, "desorption": {"log10_rate_constant_per_second": {"r²SCAN+rVV10": [11.5, "at once", "at once"], "rev-vdW-DF2": ["at once", "at once", "at once"], "optB88-vdW": [11.3, "at once", "at once"], "HSE06-D3(BJ)": [11.2, 13.1, "at once"]}}, "log10_share_of_sites_taken_if_it_did_not_react": {"r²SCAN+rVV10": [-7.3, -9.2, -10.4], "rev-vdW-DF2": [-10.4, -11.6, -12.3], "optB88-vdW": [-7.2, -9.1, -10.3], "HSE06-D3(BJ)": [-7.0, -9.0, -10.2], "spread": [3.4, 2.6, 2.1]}}, "reactions": [{"equation": "MoCl₅ → MoCl₄* + Cl*", "note": "By r²SCAN+rVV10 at 550 °C its product mostly falls back, so its rate rests on the assumed further step, and would be higher if that is quicker.", "vibrations": "calculated and from the clean face and estimated", "over_its_transition_state_from_the_bound_molecule": {"log10_prefactor_per_second_at_400_C": 13.2, "arrhenius_activation_energy_eV_at_400_C": {"r²SCAN+rVV10": 0.89, "rev-vdW-DF2": 0.93, "optB88-vdW": 0.94, "HSE06-D3(BJ)": 0.97}, "log10_rate_constant_per_second": {"r²SCAN+rVV10": [4.6, 6.5, 7.7], "rev-vdW-DF2": [4.3, 6.3, 7.5], "optB88-vdW": [4.2, 6.2, 7.5], "HSE06-D3(BJ)": [3.9, 5.9, 7.3], "spread": [0.7, 0.6, 0.4]}}, "log10_reverse_rate_constant_per_second": {"r²SCAN+rVV10": [-3.1, 0.1, 2.1], "rev-vdW-DF2": [-3.3, 0.0, 2.0], "optB88-vdW": [-2.9, 0.2, 2.2], "HSE06-D3(BJ)": [-5.0, -1.4, 0.9], "spread": [2.1, 1.6, 1.3]}, "log10_rate_of_first_reaching_its_product_per_site_per_second": {"r²SCAN+rVV10": [-2.7, -2.7, -2.6], "rev-vdW-DF2": [-6.1, -5.3, -4.8], "optB88-vdW": [-3.0, -2.9, -2.8], "HSE06-D3(BJ)": [-3.1, -3.0, -2.9], "spread": [3.4, 2.6, 2.2]}, "log10_rate_per_site_per_second_if_it_were_the_only_reaction": {"r²SCAN+rVV10": [-2.7, -3.0, -4.8], "rev-vdW-DF2": [-6.1, -5.6, -6.8], "optB88-vdW": [-3.0, -3.4, -5.1], "HSE06-D3(BJ)": [-3.1, -3.0, -3.9], "spread": [3.4, 2.6, 2.9]}}, {"equation": "O–H* + MoCl₅ → O–MoCl₄* + HCl", "vibrations": "calculated and from the clean face and estimated", "over_its_transition_state_from_the_bound_molecule": {"log10_prefactor_per_second_at_400_C": 13.8, "arrhenius_activation_energy_eV_at_400_C": {"r²SCAN+rVV10": 1.17, "rev-vdW-DF2": 1.16, "optB88-vdW": 1.19, "HSE06-D3(BJ)": 1.15}, "log10_rate_constant_per_second": {"r²SCAN+rVV10": [2.5, 5.0, 6.6], "rev-vdW-DF2": [2.6, 5.1, 6.7], "optB88-vdW": [2.4, 4.9, 6.5], "HSE06-D3(BJ)": [2.7, 5.1, 6.7], "spread": [0.3, 0.2, 0.2]}}, "log10_reverse_rate_constant_per_second": {"r²SCAN+rVV10": [1.4, 3.4, 4.7], "rev-vdW-DF2": [1.6, 3.6, 4.9], "optB88-vdW": [1.3, 3.4, 4.7], "HSE06-D3(BJ)": [0.1, 2.4, 3.9], "spread": [1.5, 1.2, 1.0]}, "desorption_of_its_by_product": {"log10_prefactor_per_second_at_400_C": 14.8, "arrhenius_activation_energy_eV_at_400_C": {"r²SCAN+rVV10": 0.32, "rev-vdW-DF2": 0.24, "optB88-vdW": 0.36, "HSE06-D3(BJ)": 0.29}, "log10_rate_constant_per_second": {"r²SCAN+rVV10": [11.8, 12.5, 12.9], "rev-vdW-DF2": [12.5, 13.1, "at once"], "optB88-vdW": [11.4, 12.2, 12.6], "HSE06-D3(BJ)": [12.0, 12.6, 13.0], "spread": [1.1, 0.9, null]}}, "log10_chance_that_a_colliding_molecule_reacts_before_it_leaves": {"r²SCAN+rVV10": [-9.0, -8.3, -7.8], "rev-vdW-DF2": [-12.0, -10.6, -9.7], "optB88-vdW": [-9.0, -8.3, -7.8], "HSE06-D3(BJ)": [-8.5, -7.9, -7.5], "spread": [3.5, 2.7, 2.2]}, "log10_rate_per_site_per_second_if_it_were_the_only_reaction": {"r²SCAN+rVV10": [-4.8, -4.2, -3.8], "rev-vdW-DF2": [-7.8, -6.5, -5.7], "optB88-vdW": [-4.8, -4.2, -3.8], "HSE06-D3(BJ)": [-4.4, -3.8, -3.5], "spread": [3.4, 2.7, 2.2]}}, {"equation": "O–[C₅H₁₀F₃Si]* + MoCl₅ → O–MoCl₄* + [C₅H₁₀F₃Si]Cl, where the inhibitor's group is in square brackets", "vibrations": "estimated", "over_its_transition_state_from_the_bound_molecule": {"log10_prefactor_per_second_at_400_C": 13.2, "log10_rate_constant_per_second": {"r²SCAN+rVV10": [0.2, 3.1, 4.9], "rev-vdW-DF2": [2.5, 4.9, 6.4], "optB88-vdW": [2.4, 4.8, 6.3], "HSE06-D3(BJ)": [0.8, 3.6, 5.3], "spread": [2.3, 1.8, 1.5]}}, "log10_rate_per_site_per_second_if_it_were_the_only_reaction": {"r²SCAN+rVV10": [-7.2, -6.1, -5.5], "rev-vdW-DF2": [-7.9, -6.7, -5.9], "optB88-vdW": [-4.8, -4.3, -4.0], "HSE06-D3(BJ)": [-6.2, -5.4, -4.9], "spread": [3.1, 2.4, 1.9]}}]}}, "on_the_layer_with_one_molecule_missing": {"the_layer_alone": {"room_above_the_roomiest_site_Å": 5.0, "gap_eV": {"r²SCAN+rVV10": 4.48, "HSE06-D3(BJ)": 5.38}, "band_edges_from_the_vacuum_eV": {"r²SCAN+rVV10": {"highest_filled": -6.58, "lowest_empty": -2.1}, "HSE06-D3(BJ)": {"highest_filled": -7.27, "lowest_empty": -1.88}}, "dipole_e_Å": -0.23}, "binding": {"value": {"quantity": "adsorption energy of the whole precursor, which is negative where it binds", "eV": {"r²SCAN+rVV10": -2.17, "HSE06-D3(BJ)": -2.26, "optB88-vdW": -2.22, "rev-vdW-DF2": -1.9}, "agreement": "The slab's 4 methods with dispersion agree on the sign, and span 0.36 eV, or 17% of r²SCAN+rVV10's value."}, "held_by": "bonding of its Mo to the face's O and hydrogen bonding of its Cl to the face's H", "shortest_distances_Å": {"its Cl to the face's H": 2.3, "its Mo to the face's O": 2.06}, "height_of_its_Mo_above_the_undisturbed_layer's_highest_heavy_atom_Å": -1.5, "bader_charge_of_the_bound_molecule_e": -0.21}, "reactions": [{"sort": "scission of its Mo–Cl bond", "equation": "MoCl₅ → MoCl₄* + Cl*"}, {"sort": "exchange of its Cl with the face's O–H", "equation": "O–H* + MoCl₅ → O–MoCl₄* + HCl", "outcome": "DFT converged a saddle, which in the learned potential leads from the whole precursor to the products. On the way in between the inhibitors, the potential found no hump that lay above both its own top of the reaction and a level 1.1 eV under the gas.", "values": [{"quantity": "energy of the saddle, from the layer and the gas apart", "eV": {"r²SCAN+rVV10": -1.32, "HSE06-D3(BJ)": -1.36, "optB88-vdW": -1.36, "rev-vdW-DF2": -1.08}, "agreement": "The slab's 4 methods with dispersion agree on the sign, and span 0.28 eV, or 21% of r²SCAN+rVV10's value."}, {"quantity": "barrier, from the bound precursor to the saddle", "eV": {"r²SCAN+rVV10": 0.84, "HSE06-D3(BJ)": 0.91, "optB88-vdW": 0.86, "rev-vdW-DF2": 0.82}, "agreement": "The slab's 4 methods with dispersion span 0.09 eV, or 11% of r²SCAN+rVV10's value."}, {"quantity": "that top less the same reaction's on the clean face, each from its own reactants apart, in its own cell and at its own best site, which needn't be the same one", "eV": {"r²SCAN+rVV10": -0.01, "HSE06-D3(BJ)": 0.09, "optB88-vdW": -0.13, "rev-vdW-DF2": -0.07}, "agreement": "The slab's 4 methods with dispersion disagree on the sign, and span 0.22 eV."}, {"quantity": "reaction energy with all the products on the surface, from the layer and the gas apart", "eV": {"r²SCAN+rVV10": -2.05, "HSE06-D3(BJ)": -2.22, "optB88-vdW": -2.09, "rev-vdW-DF2": -1.75}, "agreement": "The slab's 4 methods with dispersion agree on the sign, and span 0.47 eV, or 23% of r²SCAN+rVV10's value."}, {"quantity": "reaction energy with its last product in the gas, from the layer and the gas apart", "eV": {"r²SCAN+rVV10": -1.65, "HSE06-D3(BJ)": -1.82, "optB88-vdW": -1.64, "rev-vdW-DF2": -1.41}, "agreement": "The slab's 4 methods with dispersion agree on the sign, and span 0.41 eV, or 25% of r²SCAN+rVV10's value."}], "states": [{"state": "the reaction's top", "energy_eV": -1.32, "lengths_Å": {"H109–Cl132": 1.5, "Mo130–O108": 1.84, "O108–H109": 1.28, "Mo130–Cl132": 2.72}, "height_of_its_Mo_above_the_undisturbed_layer's_highest_heavy_atom_Å": -1.7, "other_changes_among_the_surface's_own_bonds": "Al89–F122 formed", "bonded_neighbours_Å": {"O108": "Mo130 1.84, Al73 1.97", "H109": "Cl132 1.50", "Mo130": "O108 1.84, Cl135 2.26, Cl133 2.28, Cl131 2.29, Cl134 2.45, Cl132 2.72", "Cl132": "H109 1.50, Mo130 2.72"}, "bader_charges_e": {"O108": -1.14, "H109": 0.51, "Mo130": 2.22, "Cl132": -0.52}, "moments_muB": {"cell": 1.0, "Mo130": 0.81}, "gap_eV": {"r²SCAN+rVV10": 0.92, "HSE06-D3(BJ)": 2.05}, "dipole_e_Å": -0.54}, {"state": "the products on the surface", "energy_eV": -2.05, "lengths_Å": {"H109–Cl132": 1.29, "Mo130–O108": 1.7, "O108–H109": 2.87, "Mo130–Cl132": 4.23}, "height_of_its_Mo_above_the_undisturbed_layer's_highest_heavy_atom_Å": -1.9, "other_changes_among_the_surface's_own_bonds": "Al89–F122 formed", "bonded_neighbours_Å": {"O108": "Mo130 1.70, Al73 2.07", "H109": "Cl132 1.29", "Mo130": "O108 1.70, Cl131 2.28, Cl134 2.32, Cl133 2.36, Cl135 2.36", "Cl132": "H109 1.29"}, "bader_charges_e": {"O108": -0.94, "H109": 0.32, "Mo130": 2.2, "Cl132": -0.33}, "moments_muB": {"cell": 1.0, "Mo130": 0.8}, "gap_eV": {"r²SCAN+rVV10": 1.67, "HSE06-D3(BJ)": 2.91}, "dipole_e_Å": -0.62}, {"state": "the surface without what leaves", "energy_eV": -1.65, "lengths_Å": {"Mo130–O108": 1.7}, "height_of_its_Mo_above_the_undisturbed_layer's_highest_heavy_atom_Å": -1.9, "other_changes_among_the_surface's_own_bonds": "Al89–F122 formed", "bonded_neighbours_Å": {"O108": "Mo130 1.70, Al73 2.05", "Mo130": "O108 1.70, Cl131 2.29, Cl135 2.33, Cl134 2.33, Cl133 2.36"}, "bader_charges_e": {"O108": -0.96, "Mo130": 2.2}, "moments_muB": {"cell": 1.0, "Mo130": 0.79}, "gap_eV": {"r²SCAN+rVV10": 1.68, "HSE06-D3(BJ)": 2.91}, "dipole_e_Å": -0.67}], "positions_Å": {"the reaction's top": "Al73 2.86 8.33 14.83; O108 3.26 8.27 16.75; H109 2.51 7.38 17.29; Mo130 3.24 9.24 18.32; Cl131 4.95 8.10 19.32; Cl132 1.69 7.01 18.48; Cl133 4.60 11.02 17.90; Cl134 1.44 10.49 17.20; Cl135 2.23 9.76 20.27"}}, {"sort": "an attack across the Si–O bond that anchors the inhibitor", "equation": "O–[C₅H₁₀F₃Si]* + MoCl₅ → O–MoCl₄* + [C₅H₁₀F₃Si]Cl", "outcome": "DFT converged a saddle, which in the learned potential leads from the whole precursor to the products. On the way in between the inhibitors, the potential found no hump that lay above both its own top of the reaction and a level 1.1 eV under the gas.", "values": [{"quantity": "energy of the saddle, from the layer and the gas apart", "eV": {"r²SCAN+rVV10": 0.2, "HSE06-D3(BJ)": 0.01, "optB88-vdW": 0.08, "rev-vdW-DF2": 0.31}, "agreement": "The slab's 4 methods with dispersion agree on the sign, and span 0.30 eV, or 150% of r²SCAN+rVV10's value."}, {"quantity": "barrier, from the bound precursor to the saddle", "eV": {"r²SCAN+rVV10": 2.37, "HSE06-D3(BJ)": 2.27, "optB88-vdW": 2.31, "rev-vdW-DF2": 2.22}, "agreement": "The slab's 4 methods with dispersion span 0.15 eV, or 6% of r²SCAN+rVV10's value."}, {"quantity": "reaction energy with all the products on the surface, from the layer and the gas apart", "eV": {"r²SCAN+rVV10": -1.85, "HSE06-D3(BJ)": -2.17, "optB88-vdW": -1.83, "rev-vdW-DF2": -1.58}, "agreement": "The slab's 4 methods with dispersion agree on the sign, and span 0.59 eV, or 32% of r²SCAN+rVV10's value."}, {"quantity": "reaction energy with its last product in the gas, from the layer and the gas apart", "eV": {"r²SCAN+rVV10": -0.95, "HSE06-D3(BJ)": -1.27, "optB88-vdW": -0.75, "rev-vdW-DF2": -0.81}, "agreement": "The slab's 4 methods with dispersion agree on the sign, and span 0.52 eV, or 55% of r²SCAN+rVV10's value."}], "states": [{"state": "the reaction's top", "energy_eV": 0.2, "lengths_Å": {"Si111–Cl131": 2.46, "Mo130–O106": 1.9, "Si111–O106": 2.18, "Mo130–Cl131": 2.44}, "height_of_its_Mo_above_the_undisturbed_layer's_highest_heavy_atom_Å": -1.7, "other_changes_among_the_surface's_own_bonds": "O69–H107 formed, and O79–H107 parted", "bonded_neighbours_Å": {"O106": "Mo130 1.90, Al75 1.93, Si111 2.18", "Si111": "C112 1.85, C116 1.87, C125 1.89, O106 2.18, Cl131 2.46", "Mo130": "O106 1.90, Cl134 2.29, Cl135 2.31, Cl132 2.34, Cl133 2.35, Cl131 2.44", "Cl131": "Mo130 2.44, Si111 2.46"}, "bader_charges_e": {"O106": -1.3, "Si111": 2.86, "Mo130": 2.23, "Cl131": -0.59}, "moments_muB": {"cell": 1.0, "Mo130": 0.8}, "gap_eV": {"r²SCAN+rVV10": 0.84, "HSE06-D3(BJ)": 2.01}, "dipole_e_Å": -0.54}, {"state": "the products on the surface", "energy_eV": -1.85, "lengths_Å": {"Si111–Cl131": 2.09, "Mo130–O106": 1.72, "Si111–O106": 5.01, "Mo130–Cl131": 5.07}, "height_of_its_Mo_above_the_undisturbed_layer's_highest_heavy_atom_Å": -1.7, "other_changes_among_the_surface's_own_bonds": "O69–H107 formed, and O79–H107 parted", "bonded_neighbours_Å": {"O106": "Mo130 1.72, Al75 1.87", "Si111": "C116 1.85, C112 1.86, C125 1.87, Cl131 2.09", "Mo130": "O106 1.72, Cl134 2.28, Cl135 2.30, Cl132 2.33, Cl133 2.35", "Cl131": "Si111 2.09"}, "bader_charges_e": {"O106": -1.05, "Si111": 2.94, "Mo130": 2.22, "Cl131": -0.79}, "moments_muB": {"cell": 1.0, "Mo130": 0.8}, "gap_eV": {"r²SCAN+rVV10": 1.53, "HSE06-D3(BJ)": 2.8}, "dipole_e_Å": -0.29}, {"state": "the surface without what leaves", "energy_eV": -0.95, "lengths_Å": {"Mo130–O106": 1.72}, "height_of_its_Mo_above_the_undisturbed_layer's_highest_heavy_atom_Å": -1.8, "other_changes_among_the_surface's_own_bonds": "O69–H107 formed, and O79–H107 parted", "bonded_neighbours_Å": {"O106": "Mo130 1.72, Al75 1.86", "Mo130": "O106 1.72, Cl132 2.28, Cl134 2.32, Cl133 2.33, Cl135 2.34"}, "bader_charges_e": {"O106": -1.06, "Mo130": 2.23}, "moments_muB": {"cell": 1.0, "Mo130": 0.79}, "gap_eV": {"r²SCAN+rVV10": 1.6, "HSE06-D3(BJ)": 2.87}, "dipole_e_Å": -0.89}]}], "rates": {"celsius": [250, 400, 550], "gas_pressure_Pa": 10, "log10_collisions_with_a_site_per_second": [4.1, 4.1, 4.0], "the_whole_molecule": {"vibrations": "estimated", "entropy_of_adsorption_J_per_mol_K_at_400_C_and_1_bar": -182, "desorption": {"log10_prefactor_per_second_at_400_C": 17.4, "arrhenius_activation_energy_eV_at_400_C": {"r²SCAN+rVV10": 2.02, "rev-vdW-DF2": 1.76, "optB88-vdW": 2.08, "HSE06-D3(BJ)": 2.12}, "log10_rate_constant_per_second": {"r²SCAN+rVV10": [-2.1, 2.2, 5.0], "rev-vdW-DF2": [0.4, 4.2, 6.6], "optB88-vdW": [-2.7, 1.8, 4.6], "HSE06-D3(BJ)": [-3.1, 1.5, 4.4], "spread": [3.5, 2.7, 2.2]}}, "log10_share_of_sites_taken_if_it_did_not_react": {"r²SCAN+rVV10": [0.0, 0.0, -1.0], "rev-vdW-DF2": [0.0, -0.4, -2.5], "optB88-vdW": [0.0, 0.0, -0.7], "HSE06-D3(BJ)": [0.0, 0.0, -0.5], "spread": [0.0, 0.4, 2.0]}}, "reactions": [{"equation": "MoCl₅ → MoCl₄* + Cl*"}, {"equation": "O–H* + MoCl₅ → O–MoCl₄* + HCl", "vibrations": "from the clean face and estimated", "over_its_transition_state_from_the_bound_molecule": {"log10_prefactor_per_second_at_400_C": 12.9, "arrhenius_activation_energy_eV_at_400_C": {"r²SCAN+rVV10": 0.75, "rev-vdW-DF2": 0.73, "optB88-vdW": 0.77, "HSE06-D3(BJ)": 0.82}, "log10_rate_constant_per_second": {"r²SCAN+rVV10": [5.6, 7.3, 8.3], "rev-vdW-DF2": [5.8, 7.4, 8.4], "optB88-vdW": [5.5, 7.1, 8.2], "HSE06-D3(BJ)": [5.0, 6.8, 7.9], "spread": [0.8, 0.6, 0.5]}}, "log10_reverse_rate_constant_per_second": {"r²SCAN+rVV10": [5.5, 6.9, 7.9], "rev-vdW-DF2": [6.1, 7.4, 8.2], "optB88-vdW": [5.5, 7.0, 7.9], "HSE06-D3(BJ)": [4.2, 5.9, 7.0], "spread": [1.9, 1.5, 1.2]}, "desorption_of_its_by_product": {"log10_prefactor_per_second_at_400_C": 14.8, "arrhenius_activation_energy_eV_at_400_C": {"r²SCAN+rVV10": 0.3, "rev-vdW-DF2": 0.24, "optB88-vdW": 0.35, "HSE06-D3(BJ)": 0.31}, "log10_rate_constant_per_second": {"r²SCAN+rVV10": [11.9, 12.6, 13.0], "rev-vdW-DF2": [12.5, 13.0, "at once"], "optB88-vdW": [11.4, 12.2, 12.7], "HSE06-D3(BJ)": [11.9, 12.5, 12.9], "spread": [1.1, 0.8, null]}}, "log10_chance_that_a_colliding_molecule_reacts_before_it_leaves": {"r²SCAN+rVV10": [0.0, 0.0, 0.0], "rev-vdW-DF2": [0.0, 0.0, 0.0], "optB88-vdW": [0.0, 0.0, 0.0], "HSE06-D3(BJ)": [0.0, 0.0, 0.0], "spread": [0.0, 0.0, 0.0]}, "log10_rate_per_site_per_second_if_it_were_the_only_reaction": {"r²SCAN+rVV10": [4.1, 4.1, 4.0], "rev-vdW-DF2": [4.1, 4.1, 4.0], "optB88-vdW": [4.1, 4.1, 4.0], "HSE06-D3(BJ)": [4.1, 4.1, 4.0], "spread": [0.0, 0.0, 0.0]}}, {"equation": "O–[C₅H₁₀F₃Si]* + MoCl₅ → O–MoCl₄* + [C₅H₁₀F₃Si]Cl, where the inhibitor's group is in square brackets", "vibrations": "estimated", "over_its_transition_state_from_the_bound_molecule": {"log10_prefactor_per_second_at_400_C": 11.2, "log10_rate_constant_per_second": {"r²SCAN+rVV10": [-11.8, -6.6, -3.4], "rev-vdW-DF2": [-10.3, -5.5, -2.5], "optB88-vdW": [-11.2, -6.2, -3.0], "HSE06-D3(BJ)": [-10.9, -6.0, -2.8], "spread": [1.5, 1.1, 0.9]}}, "log10_rate_per_site_per_second_if_it_were_the_only_reaction": {"r²SCAN+rVV10": [-11.8, -6.6, -4.4], "rev-vdW-DF2": [-10.3, -5.9, -5.0], "optB88-vdW": [-11.2, -6.2, -3.7], "HSE06-D3(BJ)": [-10.9, -6.0, -3.3], "spread": [1.5, 0.7, 1.7]}}]}}, "run_times": ["annealing of the layer with the learned potential PET-MAD and D3(BJ), 2 runs (129 to 147 atoms): 450 to 627 s each on 16 vCPUs (AMD EPYC, Intel Xeon).", "search for the precursor's poses on the layer with the learned potential PET-MAD and D3(BJ), 2 runs (135 to 153 atoms): 952 to 1,067 s each on 16 vCPUs (AMD EPYC).", "search for the precursor's reaction in the layer with the learned potential PET-MAD and D3(BJ), 6 runs (135 to 153 atoms): 1,928 to 3,958 s each on 16 vCPUs (AMD EPYC, Intel Xeon).", "r²SCAN+rVV10 relaxation of a molecule in the DFT code, with the learned potential PET-MAD choosing the steps, 4 runs (2 to 20 atoms): 24 to 126 s each on 8 vCPUs (AMD EPYC, Intel Xeon).", "r²SCAN+rVV10 single point of a molecule in the DFT code, with a search for lower electronic states, 4 runs (2 to 20 atoms): 28 to 160 s each on 8 vCPUs (AMD EPYC, Intel Xeon).", "r²SCAN+rVV10 relaxation, with the learned potential PET-MAD choosing the steps, 22 runs (115 to 153 atoms): 25 to 849 s each on 16 vCPUs (AMD EPYC, Intel Xeon).", "anneals by molecular dynamics, and relaxations with a learned potential, and not DFT, 9 runs (135 to 153 atoms): 137 to 195 s each on one shared H100.", "r²SCAN+rVV10 single point, with a search for lower electronic states, 21 runs (115 to 153 atoms): 86 to 535 s each on 16 vCPUs (AMD EPYC, Intel Xeon).", "r²SCAN+rVV10 search for a saddle in the DFT code, with the learned potential PET-MAD choosing the steps, 8 runs (135 to 153 atoms): 218 to 2,896 s each on 16 vCPUs (AMD EPYC, Intel Xeon).", "rev-vdW-DF2 single point, with a search for lower electronic states, 3 runs (129 to 147 atoms): 70 to 141 s each on 16 vCPUs (Intel Xeon).", "optB88-vdW single point, with a search for lower electronic states, 3 runs (129 to 147 atoms): 98 to 187 s each on 16 vCPUs (Intel Xeon).", "HSE06-D3(BJ) single point, with a search for lower electronic states, 3 runs (129 to 147 atoms): 221 to 495 s each on 16 vCPUs (Intel Xeon).", "rev-vdW-DF2 single point of a molecule in the DFT code, with a search for lower electronic states, 4 runs (2 to 20 atoms): 21 to 98 s each on 8 vCPUs (AMD EPYC, Intel Xeon).", "optB88-vdW single point of a molecule in the DFT code, with a search for lower electronic states, 4 runs (2 to 20 atoms): 24 to 93 s each on 8 vCPUs (AMD EPYC, Intel Xeon).", "HSE06-D3(BJ) single point of a molecule in the DFT code, with a search for lower electronic states (6 atoms): 21 s on one H100.", "HSE06-D3(BJ) single point of a molecule in the DFT code, with a search for lower electronic states (2 atoms): 23 s on 8 vCPUs (AMD EPYC).", "HSE06-D3(BJ) single point of a molecule in the DFT code, with a search for lower electronic states, 2 runs (20 atoms): 102 to 142 s each on 16 vCPUs (Intel Xeon).", "rev-vdW-DF2 single points on 9 structures in the DFT code, with a search for lower electronic states, 2 runs (135 to 153 atoms): 1,774 to 3,210 s each on 16 vCPUs (Intel Xeon).", "optB88-vdW single points on 9 structures in the DFT code, with a search for lower electronic states, 2 runs (135 to 153 atoms): 2,909 to 2,983 s each on 16 vCPUs (Intel Xeon).", "HSE06-D3(BJ) single points on 9 structures in the DFT code, with a search for lower electronic states, 2 runs (135 to 153 atoms): 5,171 to 6,340 s each on 16 vCPUs (Intel Xeon).", "r²SCAN+rVV10 force constants by finite differences in the DFT code, 4 runs (147 to 153 atoms): 372 to 1,835 s each on 16 vCPUs (Intel Xeon).", "r²SCAN+rVV10 force constants by finite differences in the DFT code (6 atoms): 940 s on 8 vCPUs (Intel Xeon).", "search for the precursor's way in between the inhibitors with the learned potential PET-MAD and D3(BJ) (153 atoms): 1,698 s on 16 vCPUs (AMD EPYC).", "r²SCAN+rVV10 held relaxation, with the learned potential PET-MAD choosing the steps (153 atoms): 768 s on 16 vCPUs (Intel Xeon)."]}